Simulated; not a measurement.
{"material": "amorphous Ta₁O₂.₁₄N₀.₂₄ on monolayer MoS₂", "family": "amorphous insulators on monolayer channels", "design": {"channel": "MoS2", "host": "Ta", "guest": null, "share": 0.3, "nitrogen": 0.1}, "what": "one periodic stack of amorphous Ta₁O₂.₁₄N₀.₂₄ and monolayer MoS₂, with two interfaces", "formula": "Mo12Ta32H8N8O72S24", "method": "A stack is periodic, with one perfect trigonal prismatic sheet of 12 formula units between the two faces of a film of the insulator. The film was melted and quenched alone by the learned potential PET-MAD, with every mass set to 25 u, and four hydrogens on each face, which extra anions balance (two H₂O in an oxide). Restraints kept it within 21 Å, the anions apart, and each hydrogen on an anion near its face. That potential, with D3's dispersion, laid the sheet on the film and set the stack's height. Then r²SCAN+rVV10 relaxed its atoms for up to about eight steps at Γ, and r²SCAN at one other k-point lined up the sheet and the film's middle by the potentials at their atoms. The insulator's edges are medians over 6 cells of the glass alone, which PET-MAD quenched and r²SCAN relaxed. They are from PBE0 with 1/ε∞ of exact exchange, in one snapshot of PET-MAD's zero-point and 300 K vibrations. The sheet is cut from the 2H crystal, as r²SCAN+rVV10 relaxes that. Its edges are the free sheet's in HSE06, each moved as spin–orbit coupling moves r²SCAN's. The code is our DFT code, but for the crystal, the spin–orbit shifts and the glass's ε∞, which are VASP's.", "check_against_measurements": {"summary": "This method failed its check, against 20 barriers for holes by photoemission on MoS₂ and WS₂ of one or more layers. A change of insulator was 1.31 eV off (root mean square), where 0.5 was allowed and predicting no change gives 1.28. The values were 1.0 eV off, and the worst, one each of TiO₂ and ZnO, 2.5 eV. Three changes of channel on silica were 0.95 eV off, against 0.57. Six conduction edges by internal photoemission were from 0.4 eV too low to 1.4 eV too high. These figures are from before hydrogen was tethered to the anions in the melt. The channel's gap, which the barrier for electrons subtracts, is unchecked, as are the density, the permittivity and the bonds.", "properties": {}}, "caveats": ["The barriers rest on the dipoles of the film's faces, which the potential and the assumed amount of hydrogen set, and the standard errors leave that out. The potential feels no long-range field, and nothing keeps a film unpolarised. So a stack's barriers are for the film's middle, between faces whose own can differ by 2 eV. An insulator that is grown on a sheet may meet it quite differently, and its screening of the sheet's gap isn't included.", "A stack has a gap if r²SCAN gives it over 0.3 eV at its one k-point. The others are averaged in, and the mean is unsound if they are the majority.", "By our own rule, a cell is partly crystallised if its cations' strongest Bragg peak is over half a perfect crystal's. Glassy ones have 0.15 to 0.4 of it, and some lie between.", "The hybrid's gaps of these glasses can miss those of real films by about 2 eV either way. Silica's is 9.9 eV against a measured 8.9 (Afanas'ev and Stesmans, 2000).", "The quick quench leaves defects in some films, such as molecules of water, or silicon with under four anions."], "this_stack": {"electron_barrier_ev": 0.732, "hole_barrier_ev": 1.96, "r2scan_gap_at_one_k_point_ev": 2.115}, "mean_of_all_stacks": {"electron_barrier_ev": 0.907, "hole_barrier_ev": 1.786, "percent_with_a_gap": 100.0}, "partly_crystallised": false, "strongest_bragg_peak_of_the_cations": 0.204, "closest_pair_across_without_hydrogen": {"atoms": "S–O", "angstrom": 2.92}, "hydrogens_on_no_anion": 0, "oxygens_with_two_or_more_hydrogens": 1, "quench_ps": 13.8, "structure_from_learned_potential": {"lattice_angstrom": [[11.0, 0.0, 0.0], [-5.5, 9.526, 0.0], [0.0, 0.0, 24.263]], "sites_fractional": [["Mo", 0.1549, 0.6603, 0.0534], ["S", 0.8219, 0.3254, 0.9886], ["S", 0.8204, 0.3267, 0.1168], ["Mo", 0.3208, 0.9933, 0.0532], ["S", 0.9899, 0.6617, 0.9891], ["S", 0.9871, 0.659, 0.1171], ["Mo", 0.1547, 0.1607, 0.0542], ["S", 0.822, 0.8287, 0.9895], ["S", 0.8197, 0.8254, 0.1175], ["Mo", 0.3217, 0.4939, 0.0529], ["S", 0.9886, 0.1593, 0.9906], ["S", 0.9881, 0.1611, 0.1182], ["Mo", 0.4885, 0.8271, 0.0538], ["S", 0.1546, 0.494, 0.9891], ["S", 0.1559, 0.4947, 0.1174], ["Mo", 0.4878, 0.3257, 0.0517], ["S", 0.1533, 0.9948, 0.9903], ["S", 0.1546, 0.9936, 0.1179], ["Mo", 0.6543, 0.6599, 0.0522], ["S", 0.3195, 0.3258, 0.9887], ["S", 0.3236, 0.3282, 0.1169], ["Mo", 0.821, 0.9937, 0.0542], ["S", 0.4876, 0.6613, 0.9888], ["S", 0.4889, 0.6595, 0.1171], ["Mo", 0.6548, 0.1592, 0.0528], ["S", 0.3214, 0.8268, 0.9896], ["S", 0.3206, 0.8274, 0.1174], ["Mo", 0.8219, 0.4929, 0.052], ["S", 0.4876, 0.1582, 0.9884], ["S", 0.4886, 0.1607, 0.1165], ["Mo", 0.9876, 0.8269, 0.0537], ["S", 0.6552, 0.4936, 0.9875], ["S", 0.6546, 0.492, 0.1147], ["Mo", 0.9884, 0.3269, 0.0536], ["S", 0.6559, 0.9929, 0.9895], ["S", 0.6543, 0.9943, 0.1179], ["Ta", 0.8172, 0.4763, 0.7641], ["Ta", 0.1085, 0.4597, 0.4213], ["O", 0.1876, 0.6972, 0.2739], ["Ta", 0.4506, 0.5833, 0.5997], ["O", 0.6986, 0.8192, 0.3048], ["O", 0.5228, 0.1596, 0.3752], ["O", 0.6107, 0.087, 0.4669], ["O", 0.9665, 0.5239, 0.8244], ["O", 0.685, 0.2883, 0.7943], ["O", 0.9217, 0.8681, 0.7677], ["O", 0.2776, 0.9738, 0.5653], ["Ta", 0.0307, 0.208, 0.8161], ["O", 0.943, 0.7764, 0.873], ["O", 0.3973, 0.4543, 0.5368], ["Ta", 0.8114, 0.5936, 0.3734], ["O", 0.7802, 0.1449, 0.2763], ["O", 0.9954, 0.9485, 0.5515], ["O", 0.6041, 0.8727, 0.3944], ["O", 0.7462, 0.6337, 0.5288], ["Ta", 0.3498, 0.0896, 0.6418], ["Ta", 0.1201, 0.7238, 0.6929], ["Ta", 0.1857, 0.796, 0.4319], ["O", 0.51, 0.1234, 0.6924], ["O", 0.3118, 0.8245, 0.3702], ["O", 0.2748, 0.7249, 0.8557], ["N", 0.3513, 0.9472, 0.4633], ["Ta", 0.0196, 0.5553, 0.3019], ["O", 0.3997, 0.7017, 0.6457], ["O", 0.2733, 0.8992, 0.6707], ["O", 0.5905, 0.5993, 0.6388], ["O", 0.8873, 0.6193, 0.296], ["O", 0.2092, 0.6345, 0.4536], ["Ta", 0.6755, 0.0355, 0.6148], ["N", 0.7985, 0.7491, 0.4025], ["Ta", 0.8156, 0.9341, 0.7269], ["Ta", 0.0845, 0.8455, 0.5612], ["O", 0.8243, 0.0438, 0.577], ["O", 0.5876, 0.2681, 0.2533], ["O", 0.7798, 0.3697, 0.349], ["O", 0.8711, 0.0947, 0.7671], ["O", 0.6457, 0.7621, 0.7591], ["O", 0.4102, 0.5667, 0.7454], ["O", 0.5255, 1.0, 0.5702], ["O", 0.0995, 0.5752, 0.6465], ["Ta", 0.3155, 0.3721, 0.717], ["O", 0.3638, 0.2311, 0.6981], ["O", 0.1942, 0.6266, 0.7433], ["O", 0.5295, 0.9931, 0.8659], ["O", 0.5211, 0.602, 0.8627], ["N", 0.0274, 0.7058, 0.5029], ["O", 0.0246, 0.7597, 0.6278], ["Ta", 0.2711, 0.2947, 0.4923], ["Ta", 0.743, 0.0003, 0.3292], ["Ta", 0.4864, 0.7643, 0.7146], ["O", 0.2351, 0.3959, 0.4364], ["Ta", 0.8428, 0.5335, 0.5146], ["O", 0.448, 0.3752, 0.7807], ["Ta", 0.6479, 0.2011, 0.3098], ["O", 0.655, 0.5187, 0.2318], ["O", 0.5678, 0.7452, 0.547], ["O", 0.75, 0.2183, 0.6346], ["O", 0.5317, 0.6282, 0.4404], ["Ta", 0.7477, 0.2848, 0.4348], ["O", 0.017, 0.6237, 0.3814], ["N", 0.6517, 0.9222, 0.6815], ["Ta", 0.9647, 0.9651, 0.4224], ["O", 0.6619, 0.427, 0.7163], ["Ta", 0.5263, 0.2447, 0.7494], ["O", 0.4758, 0.2068, 0.5891], ["O", 0.1793, 0.0971, 0.6305], ["O", 0.9019, 0.3921, 0.7163], ["O", 0.4508, 0.7875, 0.2208], ["Ta", 0.5932, 0.6828, 0.3643], ["O", 0.8964, 0.191, 0.8695], ["N", 0.101, 0.0949, 0.8375], ["O", 0.3066, 0.4251, 0.646], ["O", 0.4018, 0.1004, 0.8002], ["N", 0.7704, 0.4819, 0.4398], ["O", 0.7393, 0.1359, 0.3819], ["Ta", 0.4782, 0.1147, 0.5183], ["O", 0.2269, 0.9313, 0.8777], ["Ta", 0.496, 0.9781, 0.4009], ["O", 0.9502, 0.4213, 0.245], ["O", 0.9215, 0.0365, 0.36], ["O", 0.6199, 0.5312, 0.3443], ["O", 0.3798, 0.2079, 0.4866], ["O", 0.0864, 0.8912, 0.4102], ["O", 0.9278, 0.9843, 0.6662], ["Ta", 0.0212, 0.1054, 0.6013], ["Ta", 0.9397, 0.3871, 0.641], ["Ta", 0.3909, 0.7818, 0.2876], ["O", 0.1731, 0.8518, 0.7762], ["O", 0.1091, 0.1267, 0.4523], ["Ta", 0.5726, 0.5755, 0.7991], ["O", 0.1369, 0.2382, 0.547], ["O", 0.8811, 0.4554, 0.5781], ["O", 0.0857, 0.446, 0.3445], ["O", 0.0159, 0.2709, 0.6323], ["O", 0.4332, 0.8627, 0.7611], ["O", 0.7407, 0.5725, 0.8122], ["O", 0.1564, 0.4077, 0.8354], ["Ta", 0.1499, 0.5689, 0.816], ["Ta", 0.062, 0.9084, 0.8209], ["Ta", 0.6771, 0.7377, 0.4903], ["O", 0.9444, 0.6515, 0.7265], ["O", 0.1373, 0.2806, 0.7427], ["O", 0.4247, 0.6483, 0.3259], ["O", 0.8177, 0.9244, 0.4767], ["N", 0.933, 0.3577, 0.4591], ["Ta", 0.3651, 0.9229, 0.8239], ["N", 0.534, 0.9753, 0.3133], ["O", 0.6625, 0.2968, 0.508], ["H", 0.7444, 0.5674, 0.2519], ["H", 0.607, 0.3665, 0.242], ["H", 0.5951, 0.5466, 0.2501], ["H", 0.9093, 0.3199, 0.2464], ["H", 0.9041, 0.2202, 0.9073], ["H", 0.8597, 0.69, 0.8601], ["H", 0.1907, 0.8588, 0.9056], ["H", 0.6184, 0.0795, 0.8653]]}, "structure_after_r2scan": {"lattice_angstrom": [[11.0, 0.0, 0.0], [-5.5, 9.526, 0.0], [0.0, 0.0, 24.263]], "sites_fractional": [["Mo", 0.101, 0.6195, 0.0538], ["S", 0.7679, 0.2858, 0.9889], ["S", 0.7673, 0.2863, 0.118], ["Mo", 0.2679, 0.9528, 0.0538], ["S", 0.9348, 0.62, 0.9893], ["S", 0.9338, 0.6186, 0.118], ["Mo", 0.102, 0.1199, 0.054], ["S", 0.768, 0.7865, 0.9891], ["S", 0.7661, 0.7842, 0.1182], ["Mo", 0.2682, 0.453, 0.0529], ["S", 0.9339, 0.1182, 0.9907], ["S", 0.9347, 0.1198, 0.1183], ["Mo", 0.435, 0.786, 0.0537], ["S", 0.1007, 0.4533, 0.989], ["S", 0.1022, 0.4531, 0.1178], ["Mo", 0.434, 0.2854, 0.0522], ["S", 0.1003, 0.9529, 0.9901], ["S", 0.1014, 0.9528, 0.1184], ["Mo", 0.6006, 0.6189, 0.0527], ["S", 0.2667, 0.2855, 0.9883], ["S", 0.2694, 0.2871, 0.1175], ["Mo", 0.7669, 0.9517, 0.0542], ["S", 0.4343, 0.62, 0.9886], ["S", 0.4345, 0.6184, 0.1174], ["Mo", 0.6015, 0.1192, 0.0533], ["S", 0.2676, 0.7861, 0.9897], ["S", 0.2684, 0.7862, 0.1182], ["Mo", 0.7674, 0.4524, 0.0531], ["S", 0.4347, 0.1181, 0.9887], ["S", 0.4349, 0.1202, 0.1175], ["Mo", 0.9339, 0.7859, 0.0539], ["S", 0.6014, 0.4528, 0.9879], ["S", 0.5988, 0.4507, 0.1163], ["Mo", 0.9344, 0.2867, 0.0538], ["S", 0.6019, 0.9522, 0.9894], ["S", 0.6009, 0.9532, 0.1181], ["Ta", 0.8307, 0.4857, 0.7654], ["Ta", 0.1227, 0.4758, 0.4195], ["O", 0.2065, 0.7108, 0.275], ["Ta", 0.4655, 0.5961, 0.5994], ["O", 0.709, 0.826, 0.3047], ["O", 0.5297, 0.1654, 0.374], ["O", 0.6264, 0.1008, 0.4672], ["O", 0.9808, 0.5319, 0.8245], ["O", 0.6971, 0.2959, 0.7935], ["O", 0.9398, 0.8778, 0.7648], ["O", 0.296, 0.9923, 0.564], ["Ta", 0.0461, 0.2222, 0.8155], ["O", 0.9571, 0.7948, 0.8718], ["O", 0.4099, 0.4668, 0.5362], ["Ta", 0.8248, 0.6023, 0.3752], ["O", 0.7973, 0.1569, 0.2783], ["O", 0.0081, 0.9591, 0.5514], ["O", 0.6233, 0.8842, 0.3942], ["O", 0.7549, 0.6483, 0.5297], ["Ta", 0.3671, 0.104, 0.6406], ["Ta", 0.135, 0.7383, 0.6944], ["Ta", 0.2035, 0.8012, 0.4354], ["O", 0.5247, 0.1357, 0.6916], ["O", 0.3291, 0.8293, 0.3737], ["O", 0.2912, 0.7412, 0.855], ["N", 0.3683, 0.9602, 0.4642], ["Ta", 0.042, 0.5658, 0.3036], ["O", 0.4145, 0.7143, 0.6453], ["O", 0.2876, 0.9105, 0.6675], ["O", 0.6065, 0.6137, 0.6379], ["O", 0.9161, 0.6415, 0.3034], ["O", 0.2224, 0.6422, 0.4608], ["Ta", 0.6903, 0.0464, 0.6147], ["N", 0.8085, 0.7571, 0.4037], ["Ta", 0.8344, 0.95, 0.7274], ["Ta", 0.1017, 0.8621, 0.5654], ["O", 0.8394, 0.0571, 0.5759], ["O", 0.61, 0.2878, 0.2551], ["O", 0.7889, 0.3783, 0.3526], ["O", 0.8822, 0.1079, 0.7679], ["O", 0.6626, 0.7752, 0.758], ["O", 0.4273, 0.5789, 0.7437], ["O", 0.5412, 0.0168, 0.5702], ["O", 0.1138, 0.5896, 0.6478], ["Ta", 0.3283, 0.3826, 0.7167], ["O", 0.3749, 0.2401, 0.6972], ["O", 0.2098, 0.6391, 0.7439], ["O", 0.553, 0.0166, 0.8619], ["O", 0.5344, 0.6177, 0.8608], ["N", 0.0425, 0.7195, 0.5081], ["O", 0.0328, 0.7745, 0.6314], ["Ta", 0.2874, 0.3103, 0.4898], ["Ta", 0.7577, 0.0078, 0.3295], ["Ta", 0.5022, 0.7765, 0.7141], ["O", 0.2505, 0.41, 0.4342], ["Ta", 0.8549, 0.5511, 0.5189], ["O", 0.461, 0.3864, 0.7799], ["Ta", 0.6611, 0.2086, 0.3101], ["O", 0.6993, 0.5432, 0.2283], ["O", 0.5818, 0.7614, 0.5467], ["O", 0.7666, 0.2276, 0.636], ["O", 0.5442, 0.6407, 0.4408], ["Ta", 0.7683, 0.2975, 0.4357], ["O", 0.0442, 0.6194, 0.3855], ["N", 0.6687, 0.9324, 0.6809], ["Ta", 0.9817, 0.9728, 0.4228], ["O", 0.6764, 0.4399, 0.7168], ["Ta", 0.5385, 0.2562, 0.7489], ["O", 0.493, 0.2245, 0.5887], ["O", 0.1936, 0.1087, 0.6278], ["O", 0.9159, 0.4004, 0.7176], ["O", 0.4647, 0.7832, 0.2229], ["Ta", 0.6044, 0.6895, 0.3648], ["O", 0.9203, 0.2134, 0.8706], ["N", 0.1175, 0.1098, 0.8357], ["O", 0.3221, 0.4378, 0.6456], ["O", 0.4107, 0.1113, 0.7985], ["N", 0.8029, 0.4994, 0.4431], ["O", 0.7444, 0.1426, 0.3812], ["Ta", 0.494, 0.1305, 0.5179], ["O", 0.2422, 0.9472, 0.8758], ["Ta", 0.5126, 0.992, 0.401], ["O", 0.9584, 0.4355, 0.246], ["O", 0.9343, 0.0432, 0.3607], ["O", 0.6369, 0.5391, 0.3469], ["O", 0.4019, 0.2279, 0.4851], ["O", 0.0932, 0.8849, 0.4116], ["O", 0.9472, 0.0101, 0.6667], ["Ta", 0.0367, 0.1212, 0.5993], ["Ta", 0.9547, 0.4002, 0.6423], ["Ta", 0.4078, 0.7898, 0.2887], ["O", 0.1894, 0.8652, 0.774], ["O", 0.1312, 0.1341, 0.45], ["Ta", 0.5879, 0.5884, 0.7982], ["O", 0.1496, 0.2503, 0.5432], ["O", 0.8914, 0.4674, 0.5808], ["O", 0.106, 0.4522, 0.3416], ["O", 0.035, 0.289, 0.6298], ["O", 0.4497, 0.877, 0.7603], ["O", 0.7549, 0.5828, 0.8128], ["O", 0.1794, 0.4228, 0.8323], ["Ta", 0.1659, 0.5813, 0.8165], ["Ta", 0.0782, 0.9227, 0.8194], ["Ta", 0.6912, 0.7546, 0.4898], ["O", 0.9578, 0.6592, 0.7275], ["O", 0.1483, 0.291, 0.7403], ["O", 0.4345, 0.653, 0.3288], ["O", 0.8367, 0.94, 0.4757], ["N", 0.9517, 0.3523, 0.4556], ["Ta", 0.3827, 0.9368, 0.8237], ["N", 0.5486, 0.9858, 0.3128], ["O", 0.681, 0.3131, 0.508], ["H", 0.7771, 0.5924, 0.2538], ["H", 0.6339, 0.3847, 0.2413], ["H", 0.6371, 0.5797, 0.2341], ["H", 0.9205, 0.3346, 0.2446], ["H", 0.9049, 0.1786, 0.9083], ["H", 0.8756, 0.7058, 0.8599], ["H", 0.2066, 0.8783, 0.9052], ["H", 0.6386, 0.1067, 0.8578]]}, "definitions": "The barrier for holes is the channel's valence edge less the insulator's, and that for electrons is the insulator's conduction edge less the channel's. By our own rule, the glass's valence edge passes over one filled level for every 20 anions, which in oxides usually puts it 0.2 to 0.7 eV under the highest, and with nitrogen can put it further. Its conduction edge passes over up to as many empty levels that are spread over fewer than ten atoms.", "run_times": ["r²SCAN and HSE06 on the channel in our DFT code, 2 runs (3 to 12 atoms): 8 to 30 s each on 16 vCPUs (AMD EPYC, Intel Xeon).", "melt, quench and vibrations of the glass with PET-MAD, 6 runs (98 atoms): 808 to 2,066 s each on 4 vCPUs (AMD EPYC, Intel Xeon).", "r²SCAN relaxation of the glass in our DFT code, 6 runs (98 atoms): 106 to 384 s each on 16 vCPUs (AMD EPYC).", "levels of the glass in our DFT code, once with HSE06 and twice with dielectric-dependent PBE0, 6 runs (98 atoms): 179 to 394 s each on 16 vCPUs (AMD EPYC).", "melt and quench of the film with PET-MAD, 16 runs (120 atoms): 1,098 to 4,220 s each on 4 vCPUs (AMD EPYC, Intel Xeon).", "relaxation of the sheet on the film with PET-MAD and D3, 16 runs (156 atoms): 363 to 611 s each on 4 vCPUs (AMD EPYC, Intel Xeon).", "r²SCAN+rVV10 relaxation of the stack in our DFT code, 16 runs (156 atoms): 63 to 130 s each on 16 vCPUs (AMD EPYC, Intel Xeon)."]}